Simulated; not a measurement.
{"formula": "ThPtGa", "space_group": "P-62m", "property": "plasma frequency and Fermi velocity", "method": {"name": "r²SCAN", "program": "The DFT code and BoltzTraP2 26.3.1", "known_error": "In our tests on 28 metals, its plasma frequencies missed the measured ones by 13% in the median and were mostly too high, most of all in the magnets Fe and FeSn, at 1.7 and 2.6 times the measured."}, "notes": ["BoltzTraP2 interpolated the bands from 108 irreducible k-points. The sums over the Fermi surface are at 300 K, without spin–orbit coupling. The plasma frequency is Drude's, unscreened. All electrons are taken to have one mean free path λ, which isn't calculated. Correlations that make electrons heavier are left out."], "caution": "The crystal's structure or ground state is in some doubt; see the notes after the results.", "values": {"plasma_frequency_eV": 2.83, "rms_fermi_velocity_1e5_m_per_s": 4.27, "resistivity_times_mean_free_path_1e-16_ohm_m2": 31.0, "lowest_plasma_frequency_eV": 2.35, "highest_plasma_frequency_eV": 3.6, "resistivity_times_mean_free_path_along_best_axis_1e-16_ohm_m2": 21.2, "resistivity_times_mean_free_path_along_worst_axis_1e-16_ohm_m2": 40.4}, "structure": {"cell": {"a": 7.347, "c": 4.092}, "sites": [["Th", "3f", 0.4146, 0, 0], ["Pt", "1a", 0, 0, 0], ["Pt", "2d", "1/3", "2/3", 0.5], ["Ga", "3g", 0.7609, 0, 0.5]], "relaxed_in": "r²SCAN", "starting_structure": "a calculated one from the Materials Project"}, "ground_state": {"method": "r²SCAN", "program": "dft", "energy_above_hull_meV_per_atom": 0, "magnetic_order": "none"}, "notes_on_the_results": {"notes": ["The plasma frequency is 2.35 eV in the ab plane and 3.60 along c, with a root mean square of 2.83. On their own k-mesh, these sums have 0.36 states per eV and atom at the Fermi level.", "The resistivity times λ is 40.4 × 10⁻¹⁶ Ω m² in the ab plane and 21.2 along c, with a harmonic mean of 31.0.", "The remaining notes are on the crystal's structure and ground state.", "Learned potentials relaxed some other structures of this formula and put them higher, and DFT didn't calculate them, so one may still be lower."]}, "run_times": {"this_property": ["r²SCAN single point with band energies, 2 runs (9 atoms, 270 k-points): 28 s (bands at 48 k-points) and 38 s (bands at 108 k-points) on 4 vCPUs (AMD EPYC).", "r²SCAN single point with band energies (9 atoms, 270 k-points, bands at 320 k-points): 28 s on 16 vCPUs (AMD EPYC).", "BoltzTraP2, band interpolation and Boltzmann transport, 2 runs (9 atoms, 5 bands): 3 s (48 irreducible k-points) and 4 s (108 irreducible k-points) on 4 vCPUs (AMD EPYC).", "Together these used 12 vCPU-minutes."]}}